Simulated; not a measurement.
{"material": "amorphous Si₃₆Ca₃₅Al₂₉ oxide", "nominal_atomic_percent": {"Al": 11.58, "Ca": 13.97, "O": 60.08, "Si": 14.37}, "how_its_cells_were_made": "The learned potential PET-MAD-S 1.6 cooled 6 melts of about 102 atoms (starting temperature 3700 to 4300 K) at 82 to 95 K/ps, with its pressure corrected to DFT's, to 45% of their starting temperature, and then to 300 K in a few ps. VASP, in r²SCAN+rVV10 without spin, then relaxed each glass's atoms and volume at 0 K. Springs kept the hot anions from pairing. So fast a quench leaves more disorder than a real glass has, and the composition may really crystallise or unmix.", "cell": "Number 6 of 6. One cell's values scatter about the glass's.", "atoms_in_the_cell": {"Al": 10, "Ca": 14, "O": 59, "Si": 15}, "structure": {"method": "A learned potential's quench, last relaxed in r²SCAN+rVV10 by our DFT code.", "cubic_cell_side_angstrom": 10.86, "positions_angstrom": {"Al": [[9.49, 6.32, 0.1], [2.94, 3.49, 7.53], [4.08, 6.99, 10.42], [7.87, 6.21, 5.71], [3.83, 4.08, 5.15], [4.45, 1.09, 10.55], [3.28, 9.2, 6.73], [8.86, 8.31, 8.49], [7.64, 3.53, 7.25], [7.21, 1.81, 9.63]], "Ca": [[6.9, 5.65, 9.3], [5.57, 1.07, 6.88], [2.32, 7.68, 3.46], [0.82, 7.63, 8.99], [1.26, 1.22, 6.27], [10.59, 4.54, 6.71], [9.5, 2.23, 4.01], [6.4, 9.08, 4.07], [10.48, 9.9, 4.12], [6.08, 5.73, 1.56], [0.66, 2.21, 9.64], [5.67, 1.7, 2.3], [9.46, 5.42, 3.12], [6.09, 9.5, 10.42]], "O": [[1.26, 3.22, 7.6], [1.46, 9.49, 10.62], [7.1, 3.43, 8.88], [1.03, 5.46, 2.33], [5.8, 7.24, 10.78], [2.96, 10.56, 5.66], [0.71, 8.2, 5.01], [9.74, 8.41, 7.0], [1.6, 0.85, 1.33], [9.13, 2.88, 6.48], [6.31, 3.27, 6.1], [6.84, 7.67, 5.85], [9.5, 7.23, 1.65], [0.75, 1.09, 3.91], [8.23, 5.11, 0.56], [5.44, 0.27, 4.63], [5.1, 4.01, 3.93], [9.55, 6.52, 5.22], [2.04, 3.05, 2.75], [3.03, 6.52, 8.91], [7.28, 2.5, 3.72], [7.74, 1.18, 7.64], [0.12, 4.09, 4.4], [7.97, 5.28, 7.16], [4.22, 2.61, 0.61], [3.72, 4.97, 6.79], [9.8, 9.3, 9.56], [4.06, 9.08, 3.79], [4.66, 5.11, 10.66], [1.12, 9.3, 2.43], [10.51, 1.06, 7.97], [3.35, 0.88, 3.29], [7.02, 7.43, 2.57], [9.71, 3.17, 10.3], [2.97, 0.55, 9.72], [7.3, 2.59, 0.53], [0.61, 6.5, 7.09], [0.37, 6.14, 10.75], [9.6, 0.51, 5.61], [3.9, 8.81, 9.99], [7.46, 5.06, 4.41], [5.32, 6.82, 7.78], [5.05, 9.39, 6.99], [8.56, 9.33, 3.25], [2.82, 6.76, 0.89], [9.0, 6.81, 9.39], [10.23, 10.64, 0.91], [3.61, 3.23, 9.07], [7.15, 8.61, 8.34], [8.07, 9.11, 0.68], [2.21, 9.45, 8.11], [5.63, 1.05, 9.26], [3.24, 7.51, 6.34], [3.42, 2.61, 6.05], [5.14, 0.09, 0.93], [2.62, 5.06, 4.33], [8.1, 0.37, 10.18], [2.17, 4.25, 0.16], [9.42, 3.42, 2.1]], "Si": [[8.31, 8.27, 2.07], [8.7, 3.44, 0.65], [0.93, 10.2, 1.14], [3.71, 3.83, 10.56], [9.09, 10.15, 10.72], [1.43, 4.35, 3.5], [10.65, 7.44, 6.07], [3.72, 6.47, 7.45], [3.95, 10.6, 4.31], [2.72, 9.84, 9.62], [1.89, 1.44, 2.83], [9.24, 1.25, 7.01], [6.59, 3.66, 4.54], [1.63, 5.66, 0.78], [6.09, 8.17, 7.22]]}}, "density": {"method": "The volume that VASP's r²SCAN+rVV10 gave after the learned potential's quench.", "known_error": "It was 4% from the measured density (root mean square) in 45 oxide glasses and dense films.", "g_per_cm3": 2.85}, "thermal_conductivity": {"method": "Calculated by the harmonic theory of Allen and Feldman, in r²SCAN+rVV10 without spin, by our plane-wave PAW DFT code. That relaxed the cell's atoms again at its volume, to 0.003 eV/Å, and found its force constants by perturbation theory, at 500 eV and Γ. They were interpolated to 4×4×4 wavevectors, with the long-ranged forces of the Born charges. A mode's diffusivity sums its couplings to the others by the heat flux, and we gave that sum's delta function a Gaussian's standard deviation of 1.3 meV, which is four spacings of the lower half of the modes. The modes have Bose–Einstein statistics, and the structure is frozen at every temperature. Anharmonicity, the long free paths of sound waves, any electrons' heat and a film's interfaces are left out.", "known_error": "It usually reads low, and it failed its check on films. For about 55 bulk oxide glasses at room temperature, it gave a median 0.8 of the measured value, and 0.65 to 1.1 for eight in ten. About a quarter of those were measured as diffusivities, which we multiplied by our own heat capacities. For 19 oxide and nitride films the median was 0.8 too, but that range was 0.5 to 1.6, and it predicted the changes between one laboratory's films no better than assuming none. In–Zn and In–Ga–Zn oxides read 0.45 to 0.75, and no oxide of Hf or Zr could be checked. Other temperatures are nearly unchecked, and the cold values can be much lower still, as Si₃N₄'s was at 100 K.", "at_300_k_w_per_m_k": 0.91, "along_x_y_and_z_at_300_k_w_per_m_k": [0.895, 0.902, 0.932], "by_temperature_w_per_m_k": {"100 K": 0.481, "150 K": 0.659, "200 K": 0.774, "250 K": 0.853, "300 K": 0.91, "400 K": 0.984, "500 K": 1.03, "600 K": 1.06}}, "dielectric_response": {"method": "Perturbation theory in r²SCAN+rVV10 by our DFT code, on a shifted 2×2×2 mesh, with the ions' part from the harmonic modes at Γ. One soft mode can dominate that part in a cell.", "known_error": "These weren't themselves checked against measurements. In 356 oxide cells both constants were a median 2% above those of a method in VASP, whose static constant erred by about 25% against measured oxides. That one was 1.6 to 1.8 times too high for five of nine films with much La or Zr, and only 0.4 to 0.6 of the four highest measured constants, those of Nb₂O₅, SrTa₂O₆, LaLuO₃ and a bismuth borate.", "electronic_dielectric_constant": 2.69, "static_dielectric_constant": 8.46, "mean_born_charges_e": {"Al": 2.64, "Ca": 2.36, "O": -1.78, "Si": 3.04}}, "run_times": ["r²SCAN+rVV10 relaxation, perturbation theory with a field and Allen–Feldman sums in our DFT code (98 atoms): 383 s on 16 vCPUs (AMD EPYC)."]}